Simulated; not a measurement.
{"molecule": "GeF4", "what": "The cross section and rate for the ionisation of germanium tetrafluoride by electrons, with its polarisability, in the gas", "formula": "F4Ge", "about": "Each species is calculated as one molecule in vacuum, in its lowest form found. Molecules are chosen to fill series, and some have never been made.", "series": ["The ions of MF4, in the gas", "The ions of GeF3X, in the gas", "The ions of GeX4, in the gas", "The ions of GeH₄₋ₙFₙ, in the gas", "The ions of GeMe₄₋ₙFₙ, in the gas", "The ions of GeFₙ, in the gas", "The ions of GeF₄₋ₙClₙ, in the gas", "The ions of GeF₄₋ₙBrₙ, in the gas", "The ions of GeF₄₋ₙIₙ, in the gas", "The ions of GeF₄₋ₙ(NH2)ₙ, in the gas", "The ions of GeF₄₋ₙ(OH)ₙ, in the gas"], "method": {"structure": "The lowest form found of the neutral, a singlet, from starts that the learned potential OrbMol-v2 proposed. It was relaxed in ωB97X-D3(BJ), in PySCF.", "cross_section": "The binary-encounter-Bethe (BEB) model of Kim and Rudd (Phys. Rev. A 50, 3954), a formula with no fitted constant, on the binding and kinetic energies of Hartree–Fock orbitals from PySCF 2.15.1. Those are in def2-TZVP. The level with the largest share (100%) of the orbital that ωB97X-D3(BJ)'s ion lacks is moved to ωB97M-V's vertical ionisation energy, as is any that lies above that, and the others keep Hartree–Fock's energies, which are often too deep. The rates depend strongly on those levels, so they're rougher than the peak. It's the total over all the ions that a collision gives, but leaves out excitation followed by autoionisation. Orbitals of like energies are listed together. Atoms beyond Ne have that basis uncontracted, and SBKJC core potentials, after Huo and Kim (Chem. Phys. Lett. 319, 576). Ionisation from those cores is left out.", "on_G₀W₀'s_levels": "The same sum, on ωB97X-D3(BJ)'s orbitals in that basis, with their binding energies from PySCF's G₀W₀ (density-fitted, by analytic continuation), and with no level moved. Each estimates a band of the photoelectron spectrum, without spin–orbit coupling, though beyond about 20 eV a real band often breaks up into satellites. Levels that DFT puts deeper than 40 eV only keep DFT's energies, and are marked so. A level's make-up is Löwdin's, in the free atoms' orbitals.", "dipole_and_polarisability": "ωB97M-V without its VV10 term, in PySCF, with all electrons in x2c-TZVPPall and diffuse functions. The polarisability is the electronic part alone, from the dipole in small static fields."}, "checks_against_measurements": ["On 13 measured peak cross sections of main-group molecules (etchants, CO2 and halides of Si, Ga, Ge and Sn), BEB on Hartree–Fock's levels is off by a mean of 1.54 Å² (20.6%), and it misses the limits that were set beforehand (20% in values, 50% in their differences, and 85% of those with the right sign). Its mean signed error is -9.8%, and its largest is 3.71 Å². Its differences between related molecules are 38% off, and 10 of the 11 that are clearly not zero have the right sign. On those 13, BEB on G₀W₀'s levels is off by 22.7%, and misses the limits too. On 7 more (alcohols, oxides of nitrogen and C2H2), which are too few to judge, the two are off by 12.5% and 20.6%, or 16.1% and 19.5% with a rough value for SiMe4.", "The rates, and the cross sections away from the peak, aren't checked.", "On 240 measured photoelectron bands up to 20 eV, of 50 small closed-shell molecules with no metal (matched in order), G₀W₀ is off by a mean of 0.24 eV (1.6%) and at most 1.0 eV, which passes the limit of 3% that was set beforehand. On 58 measured first bands of closed shells, many with heavy atoms, G₀W₀ is off by a mean of 0.15 eV (1.3%) and at most 0.5 eV, which passes the limit of 3% that was set beforehand. Radicals' aren't checked.", "On 16 measured polarisabilities (of hydrides, halides, three metallocenes and OsO4), ωB97M-V is off by a mean of 0.31 Å³ (3.6%), which passes the limit of 6% that was set beforehand, as do its trends. It had no case like this one, so this counts as unchecked."], "doubts": ["Some of these results are doubtful; see the notes after them."], "vertical_ionisation_energy_eV": {"ωB97M-V": 15.74, "PBE0-D3(BJ)": 15.22, "r²SCAN-D4": 14.57, "B2GP-PLYP-D3(BJ)": 15.72, "CCSD(T)": 16.19}, "Hartree–Fock_orbitals_[binding_eV,kinetic_eV,electrons]": [[18.4, 87.3, 6, "moved to the ionisation energy"], [18.6, 84.8, 6], [19.2, 81.5, 4], [20.4, 73.9, 6], [23.3, 63.7, 2], [43.8, 105.1, 6], [44.7, 97.4, 2], [716.7, 1013.4, 8]], "BEB_cross_section_Å²": {"20 eV": 0.403, "30 eV": 2.27, "50 eV": 4.49, "70 eV": 5.52, "100 eV": 6.07, "200 eV": 5.72, "500 eV": 3.85, "1000 eV": 2.47}, "its_peak": {"eV": 120, "Å²": 6.14}, "BEB_rate_coefficient_for_Maxwellian_electrons_m³_per_s": {"kT = 2 eV": {"value": 6.9e-18, "with_the_methods'_highest_and_lowest_ionisation_energies": [5.7e-18, 1.2e-17]}, "kT = 3 eV": {"value": 1.5e-16, "with_the_methods'_highest_and_lowest_ionisation_energies": [1.4e-16, 2.1e-16]}, "kT = 5 eV": {"value": 2.2e-15, "with_the_methods'_highest_and_lowest_ionisation_energies": [2.1e-15, 2.7e-15]}, "kT = 10 eV": {"value": 2.1e-14, "with_the_methods'_highest_and_lowest_ionisation_energies": [2.1e-14, 2.3e-14]}}, "on_G₀W₀'s_levels": {"G₀W₀_levels_[binding_eV,kinetic_eV,electrons,make-up]": [[16.2, 89.0, 6, "100% F 2p"], [16.8, 84.2, 10, "98% F 2p"], [18.5, 74.5, 6, "87% F 2p"], [21.4, 64.1, 2, "67% F 2p, 20% Ge 4s"], [37.9, 106.0, 6, "89% F 2s"], [38.8, 95.5, 2, "83% F 2s"], [674.8, 1012.9, 8, "100% F 1s", "DFT's"]], "BEB_cross_section_Å²": {"20 eV": 0.675, "30 eV": 2.82, "50 eV": 5.24, "70 eV": 6.32, "100 eV": 6.85, "200 eV": 6.36, "500 eV": 4.24, "1000 eV": 2.71}, "its_peak": {"eV": 116, "Å²": 6.9}, "BEB_rate_coefficient_for_Maxwellian_electrons_m³_per_s": {"kT = 2 eV": 9.6e-18, "kT = 3 eV": 2.1e-16, "kT = 5 eV": 2.9e-15, "kT = 10 eV": 2.6e-14}, "agreement": "Its first level, at 16.25 eV, is 3% above ωB97M-V's vertical ionisation energy without its spin–orbit shift. Its peak is 12% above that on Hartree–Fock's levels, and its rate at kT = 3 eV is 38% above theirs."}, "in_ωB97M-V": {"dipole_moment_D": 0.0, "mean_polarisability_Å³": 4.1}, "atoms_in_ωB97X-D3(BJ)_Å": "Ge 0.000 0.000 0.000; F 1.235 -0.923 -0.706; F 0.508 1.612 0.135; F -0.355 -0.610 1.542; F -1.388 -0.078 -0.971", "notes_on_the_results": {"doubts": ["ωB97M-V is 0.45 eV from CCSD(T) for the vertical ionisation energy, so the main value is unsure."]}, "run_times": ["ωB97X-D3(BJ) relaxations of a neutral species, with its vibrations, and its single points in four functionals and with spin–orbit coupling, and its ions at that structure, its Hartree–Fock orbitals and its dipole in small fields, in PySCF (5 atoms): 257 s on 4 vCPUs (AMD EPYC).", "ωB97X-D3(BJ) single points of a neutral and its cation, with the neutral's Hartree–Fock orbitals and G0W0 levels, in PySCF (5 atoms): 66 s on 4 vCPUs (Intel Xeon)."]}